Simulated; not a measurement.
{"formula": "MgAu8In2", "space_group": "C2/m", "property": "orbital make-up of the electronic states", "method": {"name": "r²SCAN, with Löwdin's projections of the states", "program": "our DFT code", "known_error": "In our tests on 61 crystals, our DFT code and VASP agreed within 0.05 eV on a centre and 1 point on a share nine times in ten, but another choice of orbitals often changes a share by 10 to 60% of itself, and typically moves a centre by 0.1 eV, or by 0.3 for an early metal's d and 0.7 for a metal's p."}, "notes": ["Our DFT code projects the states on free atoms' orbitals, made orthogonal by Löwdin's method, and our own script averages over energy, so counts and shares are approximate.", "A shell's centre is the mean energy of the middle 80% of its filled states, over all its element's atoms, and its marks are the means around their 10% and 90% points. Its count includes its share of the bonds, so a formally empty shell has one too.", "Energies are from the Fermi level, and states are counted down to −12 eV, or −17 for In 5s and In 5p. A shell may have gaps between its marks, so its centre is a mean and needn't be a level. Weight in a distant band can pull a mark far out, and the centre too.", "Densities of states are of both spins, and are converged to about 5%, except beside narrow peaks and in dips. Those at the Fermi level are averaged over about 0.1 eV, so beside a steep edge they take in its tail.", "These states are calculated without spin–orbit coupling, which would split Au 5d and In 5p."], "caution": "Some of these results are doubtful; see the notes after them.", "structure": {"cell": {"a": 15.441, "b": 4.073, "c": 6.705, "beta": 107.86}, "sites": [["Mg", "2a", 0, 0, 0], ["Au", "4i", 0.0885, 0, 0.4481], ["Au", "4i", 0.1727, 0, 0.9194], ["Au", "4i", 0.3588, 0, 0.8], ["Au", "4i", 0.4603, 0, 0.2566], ["In", "4i", 0.2845, 0, 0.3437]], "relaxed_in": "r²SCAN", "starting_structure": "a calculated one from the Alexandria database"}, "values": {"filled_shells": {"Au 5d": {"electrons_per_atom": 9.7, "centre_eV": -4.77, "lower_mark_eV": -6.4, "upper_mark_eV": -3.0}, "In 5s": {"electrons_per_atom": 1.3, "centre_eV": -6.06, "lower_mark_eV": -9.4, "upper_mark_eV": -1.0}, "In 5p": {"electrons_per_atom": 2.4, "centre_eV": -4.23, "lower_mark_eV": -7.9, "upper_mark_eV": -0.7}}, "states_at_the_fermi_level_per_eV_per_atom": 0.25, "mean_states_per_eV_per_atom_in_ranges_from_the_fermi_level": {"−1.5 to 0 eV": 0.28, "−0.3 to 0 eV": 0.26, "0 to 0.3 eV": 0.24, "0 to 1.5 eV": 0.29}, "shares_at_the_fermi_level_percent": {"In 5p": 25, "Au 5d": 20, "In 5s": 8, "the rest": 48}, "states_at_the_fermi_level_per_eV_per_atom_of_its_element": {"Au 5d": 0.067, "In 5s": 0.1, "In 5p": 0.35}}, "ground_state": {"method": "r²SCAN", "program": "our DFT code", "energy_above_hull_meV_per_atom": 24, "magnetic_order": "none"}, "notes_on_the_results": {"notes": ["Within 1.5 eV of the Fermi level the density of states, per eV and atom and averaged over about 0.1 eV, is highest (0.34) at −1.40 eV. Within 1.5 eV of the Fermi level it is lowest (0.23) at +0.15 eV.", "The rest of the states lies in shells that aren't named, such as most elements' outer s, or in no orbital, as between the atoms. At the Fermi level it is so large that the named shells are a poor description. Most metals' empty p shells aren't projected on, so their neighbours' counts and shares take in part of that weight.", "The remaining notes are on the crystal's structure and ground state.", "Another structure of this formula, one from Alexandria in space group Immm, lies 11 meV per atom below the crystal."]}, "run_times": {"this_property": ["Our DFT code, r²SCAN single point with density of states (11 atoms, 486 k-points, 3,179-point k-mesh for the density of states): 3.9 min on 16 vCPUs (Intel Xeon)."]}}